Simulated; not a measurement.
{"formula": "NbMn4Ga", "space_group": "F-43m", "property": "optical response and colour of a metal", "method": {"name": "r²SCAN", "program": "dft", "known_error": "In our tests on 21 metals, its reflectance near 633 nm missed the measured one by 4 percentage points in the median, but by 19 to 28 in copper, TiN and AuAl₂, and in an earlier test by 38 in VN."}, "notes": ["The spectrum is that of independent particles, without local fields or spin–orbit coupling. The free electrons' damping isn't calculated, but taken as 0.1 eV. The transitions between bands are smeared by 0.1 eV, and their lifetimes, which would smooth peaks and dips, are left out.", "A reflectance is a flat surface's at normal incidence, and the colour is that of its mirror reflection in daylight. They and ε are means over polarisations. The film is free-standing and has that mean ε, and the sunlight is AM1.5G. The sphere is far smaller than the wavelength, and a value for a range is a mean over photon energy.", "These are the figures of the magnetic order that is given, and can change much with that order. The plasma energy and colour can be far off if the moments are false. Its magnetic order, with its orbitals, has less symmetry than the structure, and so adds to any difference between polarisations. Domains, or warmth, would average that part out.", "The lowest plasmon is taken as the first energy at which ε₁ rises through zero with an ε₂ under 2, or under 5 if that zero is sharp. The strongest peak of energy loss can lie far higher. Over 8 eV ε₁ often grazes zero, so the plasmon can be many eV wide, and another zero could have counted. Its energy hasn't been tested against measurement.", "The remaining notes are on the crystal's structure and ground state.", "r²SCAN can give a metal moments that are too large, or that the real one lacks, and can choose the wrong order."], "caution": "The crystal's structure or ground state is in some doubt; see the notes after the results.", "structure": {"cell": {"a": 6.862}, "sites": [["Nb", "4a", 0, 0, 0], ["Mn", "16e", 0.6236, 0.6236, 0.6236], ["Ga", "4c", 0.25, 0.25, 0.25]], "relaxed_in": "r²SCAN", "starting_structure": "a calculated one from the Alexandria database"}, "values": {"unscreened_plasma_energy_of_free_electrons_eV": 2.49, "polarisation_of_plasmon_and_onset": "in the direction in which the crystal conducts best", "lowest_plasmon_eV": 16.82, "interband_onset_eV": null, "reflectance_percent": {"450 nm": 57, "550 nm": 61, "633 nm": 64, "650 nm": 65}, "permittivity_at_633_nm": {"ε1": -5.0, "ε2": 34}, "interband_ε2": {"0.5 eV": 79, "0.75 eV": 55, "1 eV": 46, "1.25 eV": 48, "1.5 eV": 43, "2 eV": 32, "3 eV": 18, "5 eV": 10}, "plasmonic_quality_−ε1/ε2_at_633_nm": 0.15, "colour_CIELAB": {"L*": 83, "a*": 1, "b*": 4, "C*": 4}, "sunlight_absorbed_by_an_opaque_piece_percent": 37, "daylight_through_a_10_nm_film_percent": 15, "width_of_hyperbolic_range_eV": null, "absorption_of_a_small_sphere_in_water_um2_per_um3": {"400 to 700 nm": 11, "700 to 1350 nm": 3.0}, "mean_interband_ε2_from_800_to_2500_nm": 51}, "ground_state": {"method": "r²SCAN", "program": "dft", "energy_above_hull_meV_per_atom": 163, "magnetic_order": "antiferromagnetic"}, "notes_on_the_results": {"notes": ["The free electrons' plasma energy is 2.49 eV (2.8 at 42° from b, 2.8 at 42° from a and 1.7 along c). The plasmon is given for light polarised in the direction in which the crystal conducts best. That polarisation's ε₁ first rises through zero at 0.51 eV, but with an ε₂ of 81 that is too damped to count as a plasmon. The lowest zero that is sharp, or has little loss, is the plasmon at 16.82 eV.", "For light polarised in the direction in which the crystal conducts best, the ε₂ of the transitions between bands is already over 1 at 0.3 eV, the lowest energy that is looked at, so no onset is given. A clear window, in which it stays under 1 just above the plasmon, is looked for only where the plasmon lies under 5 eV.", "At 633 nm, depending on the polarisation, the reflectance runs from 62 to 65%, a contrast of 4 points by the unrounded values.", "The absorption of a small sphere of it in water has no strong, clear peak between 0.5 and 5 eV, but rises to 50 μm² per μm³ by 5 eV. The sphere's plasmon needs ε₁ near −3.5 and a small ε₂.", "From 2.05 eV to 2.34 eV, ε₁ is negative for one polarisation and positive for another, and that is the widest of several such stretches. But to count as hyperbolic it has to be larger in size than ε₂ in both, and no such range is 0.05 eV wide. Within that stretch it comes nearest at 2.24 eV, where ε is −7.7 + 24i along a and 1.9 + 29i along c.", "The order of its spins splits polarisations that the structure makes alike, so its contrast between polarisations and any hyperbolic range may owe something to that order, and aren't given as values.", "The remaining notes are on the crystal's structure and ground state.", "In its magnetic order, a distortion strains the crystal by up to 0.5% and shifts atoms by up to 0.04 Å, which is averaged out in the structure that is given."]}, "run_times": {"this_property": ["r²SCAN single point with independent-particle optics (12 atoms, 490 k-points, 245-point k-mesh for the optics, 188 bands, k·p interpolation between the k-points, spin-polarised): 81 s on 16 vCPUs (AMD EPYC)."]}}